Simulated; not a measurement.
{"formula": "K3LiZr3S8", "space_group": "R-3m", "property": "orbital make-up of the electronic states", "method": {"name": "r²SCAN, with Löwdin's projections of the states", "program": "our DFT code", "known_error": "In our tests on 61 crystals, our DFT code and VASP agreed within 0.05 eV on a centre and 1 point on a share nine times in ten, but another choice of orbitals often changes a share by 10 to 60% of itself, and typically moves a centre by 0.1 eV, or by 0.3 for an early metal's d and 0.7 for a metal's p."}, "notes": ["Our DFT code projects the states on free atoms' orbitals, made orthogonal by Löwdin's method, and our own script averages over energy, so counts and shares are approximate.", "A shell's centre is the mean energy of the middle 80% of its filled states, over all its element's atoms, and its marks are the means around their 10% and 90% points. Its count includes its share of the bonds, so a formally empty shell has one too.", "Energies are from the valence-band top, and states are counted down to −17 eV. A shell may have gaps between its marks, so its centre is a mean and needn't be a level. Weight in a distant band can pull a mark far out, and the centre too.", "The shares of the highest filled and the lowest empty state are means over any states that are degenerate with them. Those within 0.3 eV can differ, since a flatter band nearby can outweigh that state.", "The rest of the states lies in shells that aren't named, such as most elements' outer s, or in no orbital, as between the atoms. Most metals' empty p shells aren't projected on, so their neighbours' counts and shares take in part of that weight.", "The remaining notes are on the crystal's structure and ground state.", "The gap in r²SCAN is typically 20 to 30% too narrow, by our tests."], "values": {"filled_shells": {"K 3p": {"electrons_per_atom": 6.0, "centre_eV": -13.67, "lower_mark_eV": -13.9, "upper_mark_eV": -13.3}, "Zr 4d": {"electrons_per_atom": 2.6, "centre_eV": null, "lower_mark_eV": null, "upper_mark_eV": -1.5}, "S 3p": {"electrons_per_atom": 4.9, "centre_eV": -2.2, "lower_mark_eV": -3.7, "upper_mark_eV": -0.5}}, "shares_within_0.3_eV_of_the_valence_band_top_percent": {"S 3p": 96, "Zr 4d": 2, "the rest": 2}, "shares_within_0.3_eV_of_the_conduction_band_bottom_percent": {"Zr 4d": 77, "S 3p": 13, "the rest": 10}, "shares_of_the_highest_filled_state_percent": {"S 3p": 99, "the rest": 1}, "shares_of_the_lowest_empty_state_percent": {"Zr 4d": 80, "S 3p": 12, "the rest": 9}}, "structure": {"cell": {"a": 7.566, "c": 22.065}, "sites": [["K", "9d", 0.5, 0, 0.5], ["Li", "3a", 0, 0, 0], ["Zr", "9e", 0.5, 0, 0], ["S", "6c", 0, 0, 0.2669], ["S", "18h", 0.1598, 0.8402, 0.6034]], "relaxed_in": "r²SCAN", "starting_structure": "a calculated one from the Alexandria database"}, "ground_state": {"method": "r²SCAN", "program": "our DFT code", "energy_above_hull_meV_per_atom": 28, "magnetic_order": "none"}, "notes_on_the_results": {"notes": ["Part of Zr 4d lies far down, among the s bands, which pull its lower mark down to −9.8 eV, and can pull its centre too, which comes out at −3.40 eV, so neither is given as a value.", "The highest energy at which K 3p holds most of the states is −13.50 eV, and the next band begins 0.25 eV above that."]}, "run_times": {"this_property": ["Our DFT code, r²SCAN single point with density of states (15 atoms, 4×4×4 k-mesh, 9×9×9 k-mesh for the density of states): 21 s on 16 vCPUs (Intel Xeon)."]}}